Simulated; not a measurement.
{"formula": "Ag2O3", "space_group": "Fdd2", "property": "piezoelectric response", "method": {"name": "r²SCAN, from the Berry phases and stresses of strained cells, the Born charges and the vibrations at Γ, at 0 K", "program": "dft", "known_error": "In our tests of r²SCAN on three crystals like wurtzite, d₃₃ was 2 to 20% from the measured one, and a soft crystal's coefficients, or those whose electrons' and atoms' parts largely cancel, can be much further off."}, "notes": ["The coefficients are the independent ones of one domain, in Voigt's notation, with x along a and y in the plane of a and b. e is for a held strain, and d for a free crystal.", "The remaining notes are on the crystal's structure and ground state.", "In our tests on oxides and fluorides of Cu or Ag that is beyond divalent, the gap in r²SCAN was typically 45 to 65% narrower than HSE06's, which may itself be too wide."], "values": {"largest_longitudinal_e_C_per_m2": 0.32, "largest_longitudinal_d_pC_per_N": 3.8, "largest_shear_d_pC_per_N": 8.6, "size_of_hydrostatic_d_pC_per_N": 1.2, "largest_longitudinal_g_mV_m_per_N": 30.7, "largest_thickness_coupling_k2_percent": 0.7, "largest_shear_thickness_coupling_k2_percent": 1.3, "largest_clamped_film_e31f_C_per_m2": 0.29, "largest_harvesting_figure_GPa": 1.1, "e_C_per_m2": {"e15": 0.22, "e24": -0.03, "e31": 0.36, "e32": 0.21, "e33": 0.07}, "d_pC_per_N": {"d15": 8.6, "d24": -0.6, "d31": 2.2, "d32": 1.2, "d33": -2.2}, "elastic_constants_GPa": {"C11": 197, "C12": 73.6, "C13": 73.8, "C22": 202, "C23": 85.4, "C33": 85.1, "C44": 53.8, "C55": 25.6, "C66": 58.0}}, "structure": {"cell": {"a": 10.497, "b": 12.904, "c": 3.694}, "sites": [["Ag", "16b", 0.1175, 0.2035, 0], ["O", "8a", 0, 0, 0.0864], ["O", "16b", 0.0173, 0.3323, 0.1198]], "relaxed_in": "r²SCAN", "starting_structure": "a measured one from the Crystallography Open Database"}, "ground_state": {"method": "r²SCAN", "program": "dft", "energy_above_hull_meV_per_atom": 86, "magnetic_order": "none"}, "notes_on_the_results": {"notes": ["The longitudinal e is largest in size along (x, y, z) = (0.80, 0.00, 0.61), at +0.32 C/m². Of that, +0.13 comes from the electrons with the atoms held, and +0.19 from the atoms' shifts, to which the vibration at 576 cm⁻¹ (81% O and 19% Ag, by kinetic energy) gives +0.30.", "A plate's most nearly longitudinal thickness vibration has a coupling k² of up to 0.7%, with the plate's normal along (x, y, z) = (0.64, 0.00, 0.77). Along it, the static permittivity with the cell held is 11.9, and the stiffness against stretching is 124 GPa. A shear thickness vibration's k² is up to 1.3%, with the normal along a.", "In a film that its substrate holds in the plane, the transverse coefficient e₃₁,f, which is the charge on its faces for a stretch in the plane, is up to 0.29 C/m² in size, with the film's normal along c. The harvesting figure e₃₁,f²/ε is up to 1.1 GPa, with the normal along c, where the film's relative permittivity is 9.2.", "In size, the largest longitudinal d is 3.8 pC/N, along (x, y, z) = (0.85, 0.00, 0.53). The largest voltage coefficient g of a plate with electrodes on its faces, which is d over the free crystal's permittivity, both along its normal, is 30.7 mV m/N, along (x, y, z) = (0.82, 0.00, 0.57). The largest shear coefficient of any cut is 8.6 pC/N in size, with the field along a, and the shear in a plane that contains the field. The hydrostatic coefficient, which is the polarisation that an equal pressure on all sides gives, is 1.2 pC/N in size. For a field along the polar axis, in whichever sense gives the larger result, the least of the three principal strain coefficients is −2.2 pC/N."]}, "run_times": {"this_property": ["r²SCAN DFPT Γ-point phonons, permittivity and Born charges with their ground state (10 atoms, 192 k-points, 192-point k-mesh for the field's response in a reduced basis): 6.0 min on 16 vCPUs (AMD EPYC).", "r²SCAN single point with Berry-phase polarisation, 7 runs (10 atoms, 12×12×12 k-mesh): 34 to 93 s each on 16 vCPUs, summing to 6.9 min.", "Together these used 3.4 vCPU-hours."]}}